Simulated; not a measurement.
{"material": "amorphous Si₃₇B₃₅H₂₈ at 2.081 g/cm³", "family": "covalent amorphous films", "design": {"base": "Si", "second": "H", "second_percent": 28, "third": "B", "third_percent": 35, "fourth": null, "fourth_percent": 0, "packing": 96}, "nominal_atomic_percent": {"B": 35.0, "H": 28.0, "Si": 37.0}, "method": "Learned potentials (NEPs) cooled 6 melts of about 124 atoms (starting temperature 2100 to 2300 K) at 4.6 to 20 K/ps, at the design's density. Of several coolings of each, the amorphous one of lowest energy was annealed by the learned potential PET-MAD. The amorphous ones were 6 from NEP89. r²SCAN+rVV10 then relaxed each glass's atoms at 0 K. Springs hindered gas molecules from forming while it was hot, and where there is Si they also hinder any O from bonding to C or H. The density is an input. So fast a quench leaves far more dangling bonds than a real film has, and the composition may really crystallise or unmix. VASP then calculated the cells in r²SCAN+rVV10 at one k-point, without spin. A cell counts as relaxed if no force is over 0.15 eV/Å. A learned potential proposes how the ions follow a strain or a field, and directions in which it slides are pinned. That can leave one cell's modulus a fifth too high. The moduli are Voigt's averages, an upper bound. Neighbours are counted within 0.4 Å of the sum of their covalent radii but not across four-membered rings, and their means are over the atoms other than hydrogen. The mean bond length averages each kind of bond's median, and leaves out bonds to hydrogen. The formation energy is from the elements' crystals and molecules, whose runs had their own cutoff and k-meshes, with no correction. The electrons' responses are plain r²SCAN's. The spectrum is of independent electrons on a finer mesh, with the empty bands raised by HSE06's shift. The index is at 633 nm, from ε∞ in a finite field, with that spectrum's dispersion. A defect's absorption can pull a cell's index below √ε∞.", "check_against_measurements": {"summary": "Against measurements on deposited films, at their measured densities, this method's mean error, and its root-mean-square error in a change, were: Young's modulus 15% high and 31% (9 cases, and 4 with no value); index 31% high and 76% (10 cases, and 7 with no value); dielectric constant κ 4% low and 23% (13 cases, and 1 with no value). Over amorphous materials of all sorts, they were 1% high and 2% for 50 bond lengths, and 1% high and 13% for 53 coordination numbers. The index did no better than predicting no change. No formation energy or thermal conductivity was compared.", "properties": {"Young's modulus": {"bar": "missed, with an error in a change of 31%, against a bar of 22% and 143% for predicting no change", "least_change_taken_as_resolved": "37%"}, "dielectric constant κ": {"bar": "missed, with an error in a change of 23%, against a bar of 15% and 40% for predicting no change", "least_change_taken_as_resolved": "27%"}, "mean bond length": {"bar": "missed, with an error in a change of 2.7% among films, against a bar of 2% and 22% for predicting no change", "least_change_taken_as_resolved": "4%"}, "mean coordination number": {"bar": "missed, with an error in a change of 13% (15% among films), against a bar of 10% and 69% for predicting no change", "least_change_taken_as_resolved": "17%"}}, "failed": {"refractive index": "an error in a change of 76%, against a bar of 3.5% and 18% for predicting no change"}}, "density_g_per_cm3": {"mean": 2.081, "standard_error": 0.0, "cells": 6}, "youngs_modulus_gpa": {"mean": 100.504, "standard_error": 2.163, "cells": 6}, "refractive_index": {"mean": 3.432, "standard_error": 0.218, "cells": 2}, "static_dielectric_constant": {"mean": 12.474, "standard_error": 0.717, "cells": 2}, "mean_coordination": {"mean": 4.983, "standard_error": 0.028, "cells": 6}, "mean_bond_length_angstrom": {"mean": 2.022, "standard_error": 0.002, "cells": 6}, "formation_energy_ev_per_atom": {"mean": 0.145, "standard_error": 0.009, "cells": 6}, "pressure_gpa": {"mean": 2.959, "standard_error": 0.322, "cells": 6}, "reuss_lower_bound_on_youngs_modulus_gpa": 94.858, "neighbours": {"B": {"B": {"number": 4.323, "median_distance_angstrom": 1.768}, "H": {"number": 0.665, "median_distance_angstrom": 1.193}, "Si": {"number": 0.877, "median_distance_angstrom": 2.031}}, "H": {"B": {"number": 0.832, "median_distance_angstrom": 1.193}, "Si": {"number": 0.264, "median_distance_angstrom": 1.493}}, "Si": {"B": {"number": 0.829, "median_distance_angstrom": 2.031}, "H": {"number": 0.2, "median_distance_angstrom": 1.493}, "Si": {"number": 3.12, "median_distance_angstrom": 2.352}}}, "notes_on_the_results": {"remarks": ["Cell 2 gave no response to a field. Its ε∞ was very uneven or far too large, as a level in the gap can make it, and is left out.", "Cell 4 gave no response to a field. Its ε∞ was very uneven or far too large, as a level in the gap can make it, and is left out.", "HSE06's highest filled and lowest empty levels at Γ, which may be a defect's, lie 1.01, 0.85, 0.95, 0.50 eV apart in the cells. It puts the six levels on each side of the gap 0.42 eV further apart, on average, than r²SCAN does.", "The cells' own indices are 3.644, 3.207.", "These cells' mean spectrum absorbs at the index's wavelength (α is about 100,000 cm⁻¹), so that figure is the real part."]}, "run_times": ["melt and quenches on learned NEPs in LAMMPS, and an anneal on PET-MAD-S 1.6, 6 runs (123 to 124 atoms): 3,327 to 12,253 s each on 4 vCPUs (AMD EPYC, Intel Xeon).", "r²SCAN+rVV10 relaxation in VASP, 6 runs (123 to 124 atoms): 382 to 708 s each on 16 vCPUs (AMD EPYC, Intel Xeon).", "r²SCAN response to a field in VASP, 4 runs (123 to 124 atoms): 890 to 1,512 s each on 16 vCPUs (AMD EPYC, Intel Xeon).", "r²SCAN+rVV10 force constants in VASP, 3 runs (123 to 124 atoms): 421 to 599 s each on 16 vCPUs (AMD EPYC, Intel Xeon).", "r²SCAN+rVV10 elastic constants in VASP, 6 runs (123 to 124 atoms): 667 to 4,005 s each on 16 vCPUs (AMD EPYC).", "HSE06 levels in VASP, 4 runs (123 to 124 atoms): 74 to 81 s each on 16 vCPUs (AMD EPYC).", "r²SCAN optical spectrum in VASP, 4 runs (123 to 124 atoms): 246 to 402 s each on 16 vCPUs (AMD EPYC).", "r²SCAN+rVV10 force constants in VASP, with no result: 348 s on 16 vCPUs (AMD EPYC)."]}